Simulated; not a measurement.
{"formula": "Sr2InRhO6", "space_group": "P2_1/c", "property": "magnetic ground state among collinear orders", "method": {"name": "r²SCAN", "program": "dft", "known_error": "On insulators without a U in our tests, it told rightly whether a magnet has a net moment or is an antiferromagnet in 124 of 135, missed measured ordered moments by 0.4 μB on average, and gave an order to 9 of 22 that really have none. Its competing phases and elements may have used one too. Put on one zero, their energies agreed within 0.13 meV per atom in nine of ten, but about one magnetic run in fifty ended in another state."}, "notes": ["The moments are spins alone, and a site's is that within a sphere whose radius is about 0.4 of its atom's shortest bond. That holds only a third to three quarters of a 4d or 5d ion's spin.", "A label such as O1 counts that element's sites, in the structure's order."], "caution": "Some of these results are doubtful; see the notes after them.", "structure": {"cell": {"a": 5.674, "b": 5.7, "c": 9.81, "beta": 124.75}, "sites": [["Sr", "4e", 0.2566, 0.0327, 0.751], ["In", "2a", 0, 0, 0], ["Rh", "2d", 0.5, 0, 0.5], ["O", "4e", 0.1887, 0.0186, 0.2592], ["O", "4e", 0.2673, 0.702, 0.0336], ["O", "4e", 0.3356, 0.2235, 0.0413]], "relaxed_in": "r²SCAN", "starting_structure": "a calculated one from the Alexandria database"}, "values": {"magnetic_order": "antiferromagnetic", "kind_of_order_is_decided_in_this_method": false, "net_moment_μB_per_formula_unit": 0.0, "site_moments_μB": {"Rh": [0.93, -0.93, 0.9, -0.9], "O1": [0.06, -0.06], "O2": [0.19, -0.19], "O3": [0.05, -0.05]}, "list_of_orders": [{"order": "parallel spins", "energy_meV_per_magnetic_atom": 0}, {"order": "the ground state's order (spins opposed in 2/3 of the Rh–Rh pairs at 5.67 Å and 2/3 at 5.71 Å)", "energy_meV_per_magnetic_atom": 0.5}, {"order": "spins opposed in all of the Rh–Rh pairs at 5.67 Å and none at 5.71 Å", "energy_meV_per_magnetic_atom": 0.7}, {"order": "spins opposed in 1/3 of the Rh–Rh pairs at 5.67 Å and 2/3 at 5.71 Å", "energy_meV_per_magnetic_atom": 2.1}]}, "ground_state": {"method": "r²SCAN", "program": "dft", "energy_above_hull_meV_per_atom": 0}, "notes_on_the_results": {"notes": ["By their coarse meshes of k-points, the list's energies can be several meV off.", "The magnetic order is undecided, since the lowest states are too close to rank with confidence. One of them has a net moment of 2.0 μB per formula unit, and the values are for another. Spins are opposed in 2/3 of the Rh–Rh pairs at 5.67 Å and in 2/3 at 5.71 Å. The spins form alternating (1 1 −1) layers, 4.0 Å apart.", "This is the lowest state found from nine collinear starts. The list's distances and energies, per Rh, are from rougher runs with fewer k-points, on the structure relaxed from parallel spins. With the two compared states relaxed and with the full k-points, this state lies 0.7 meV per Rh below parallel spins. The list leaves out further states, from +2.7 up.", "Without a U, the gap in r²SCAN of a compound with moments on an open d shell can be several times too narrow.", "The ground state leaves out spin–orbit coupling, which is strong on Rh, and can change or remove the moments, and with them the order and any gap."]}}